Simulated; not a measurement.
{"formula": "CuClF10", "space_group": "P2_1/c", "property": "effective masses", "method": {"name": "r²SCAN+rVV10 without spin–orbit coupling or phonons, as the bare bands' conductivity masses, averaged over each edge's carriers at 300 K", "program": "The DFT code and BoltzTraP2 26.3.1"}, "notes": ["A carrier's mass is the harmonic mean over directions.", "The distance to the next band is the least at one k-point, among the states within 0.1 eV of the edge.", "A density-of-states mass gives the effective density of states at 300 K, and can lie under the conductivity mass where a band isn't parabolic.", "Values are capped at 50 mₑ. A heavier mass is only rough, and the interpolation's noise can make it far too light.", "Coordinates of k are in the reciprocal axes of the conventional cell.", "The remaining notes are on the crystal's structure and ground state.", "r²SCAN+rVV10 puts Cu's and Ag's filled d levels too high, so such a compound's gap is typically 1 to 2 eV too narrow, and can close."], "caution": "Some of these results are doubtful; see the notes after them.", "structure": {"cell": {"a": 4.31, "b": 8.787, "c": 8.095, "beta": 97.46}, "sites": [["Cu", "2a", 0, 0, 0], ["Cl", "2d", 0.5, 0, 0.5], ["F", "4e", 0.0403, 0.1652, 0.8852], ["F", "4e", 0.2348, 0.5965, 0.3748], ["F", "4e", 0.2387, 0.0458, 0.3484], ["F", "4e", 0.2927, 0.6422, 0.0416], ["F", "4e", 0.331, 0.1045, 0.6235]], "relaxed_in": "r²SCAN+rVV10", "starting_structure": "a calculated one from the Materials Project"}, "values": {"electron_mass_mₑ": 2.9, "electron_masses_by_direction_mₑ": {"at 16° from [10−1]": 2.1, "along b": 2.4, "at 19° from [101]": 6.8}, "electron_density_of_states_mass_mₑ": 2.8, "effective_density_of_conduction_states_at_300_K_per_cm3": 1.2e+20, "conduction_bottom_at": "Γ", "distance_to_the_next_conduction_band_eV": 0.15, "hole_mass_mₑ": 34, "hole_masses_by_direction_mₑ": {"at 2° from the normal to the bc plane": 17, "at 2° from c": "over 50", "along b": "over 50"}, "hole_density_of_states_mass_mₑ": 17, "effective_density_of_valence_states_at_300_K_per_cm3": 1.7e+21, "valence_top_at": "zone-boundary point k = (0.5, 0, 0)", "distance_to_the_next_valence_band_eV": 0.0}, "ground_state": {"method": "r²SCAN+rVV10", "program": "dft", "energy_above_hull_meV_per_atom": 102, "magnetic_order": "none"}, "notes_on_the_results": {"notes": ["Holes, whose edge lies at the zone-boundary point k = (0.5, 0, 0): 17.3 mₑ at 2° from the normal to the bc plane, 59 at 2° from c and 70 along b, with a harmonic mean of 33.6. Their density-of-states mass, with all bands and valleys, is 16.5 mₑ. At the edge's own wavevector, the next band lies 0.04 eV lower. Among the states within 0.1 eV of the edge, that vertical distance falls to zero.", "The gap of these bands, 0.41 eV, is well under HSE06's with spin–orbit coupling, 1.81, so their edges may be other states than the real ones, or have other shapes."], "on_the_method": {"known_error": "We have no test on crystals of molecules or on bands as narrow as its holes', whose masses depend strongly on the functional, and whose real carriers often hop as small polarons."}}, "run_times": {"this_property": ["r²SCAN+rVV10 single point with band energies, 5 runs (24 atoms, 84 k-points): from 11 s (bands at 58 k-points) to 29 s (bands at 320 k-points) on 16 vCPUs, summing to 1.8 min.", "BoltzTraP2, band interpolation and Boltzmann transport (24 atoms, 9 bands, 324 irreducible k-points): 8 s on 4 vCPUs (AMD EPYC).", "Together these used 30 vCPU-minutes."]}}